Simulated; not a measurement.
{"formula": "Co2(TeO3)F2", "space_group": "Pnma", "property": "surface energy and band edges", "of": {"face": "(0 1 0)", "termination": "half a plane of TeO, with O at 1.37 Å beneath it as cut"}, "method": {"name": "r²SCAN+U (U = 2.3 eV on Co) on a slab, with HSE06 for the band edges that are marked so", "program": "dft", "known_error": "Magnets with a gap are untested, and on ten faces of other crystals ionisation energies were on average 0.8 eV too low in r²SCAN and 0.4 eV off in HSE06, and up to 1.7 and 1.1 too low. No slab in those tests had a U."}, "notes": ["The slab was started in the crystal's magnetic order, and no other was tried at the face.", "The band edges are the crystal's own, and leave out the face's states in the gap.", "The moments are sizes, for each element's outermost atoms, however deep those lie. Each is within a sphere whose radius is about 0.4 of its atom's shortest bond, so a change in that bond at the face changes the value by that alone.", "The cut leaves half of one plane on each side, and a face that ends in a whole plane can have very different values.", "The cut breaks 5.1 Co–O (2.09 Å) and 5.1 Te–O (1.87 Å) bonds per nm², for the two new faces together.", "The slab is bare and stoichiometric. A learned potential (PET-OMat) chose its cut and starting positions, from which r²SCAN+U relaxed it, with its middle held. A reconstruction may have been missed.", "The values leave out spin–orbit coupling.", "The remaining notes are on the crystal's structure and ground state.", "In our tests on oxides, the gap in r²SCAN with a U missed measured ones by 0.5 eV on average, and was about as often too wide as too narrow.", "r²SCAN+U can choose the wrong magnetic order, or give one to a crystal that really has none."], "caution": "Some of these results are doubtful; see the notes after them.", "structure": {"cell": {"a": 7.444, "b": 10.227, "c": 5.291}, "sites": [["Co", "8d", 0.0866, 0.0666, 0.2422], ["Te", "4c", 0.3013, 0.25, 0.6817], ["O", "4c", 0.1467, 0.25, 0.3935], ["O", "8d", 0.0407, 0.6166, 0.0842], ["F", "8d", 0.1619, 0.5419, 0.5752]], "relaxed_in": "r²SCAN+U (U = 2.3 eV on Co)", "starting_structure": "a measured one from the Crystallography Open Database", "slab": {"atoms": 64, "thickness_A": 20.5, "surface_cell": {"a": 5.29, "b": 7.44, "gamma": 90.0}}}, "values": {"surface_energy_J_per_m2": 0.74, "ionisation_energy_eV": 5.78, "electron_affinity_eV": 2.27, "ionisation_energy_hse06_eV": 6.27, "electron_affinity_hse06_eV": 1.86, "gap_at_face_eV": 3.24, "empty_surface_states_below_conduction_bottom_eV": 0.27, "tensile_surface_stress_averaged_over_directions_N_per_m": 1.1, "outer_atoms_move_out_from_slab_middle_A": {"Te": -0.21, "O": -0.14}, "moment_within_spheres_of_topmost_atoms_μB": {"Co": 2.56}, "their_moment_within_spheres_in_the_crystal_μB": {"Co": 2.62}}, "ground_state": {"method": "r²SCAN+U", "program": "dft", "energy_above_hull_meV_per_atom": 0, "magnetic_order": "antiferromagnetic"}, "notes_on_the_results": {"notes": ["Relaxing forms new Te–O bonds of 1.90 Å in place of severed ones.", "In HSE06 the crystal and the slab may have their open shells in different states, so its band edges are less sure.", "In the slab's middle, the orbitals that have a U started from the crystal's own filling. Near its faces they went on from a thinner slab's, which had started from that too. The free atoms were slightly shaken. Some or all of the outer Co ions ended in another filling than the crystal's. The outer ions' other fillings weren't searched, and one may lie lower.", "Another cut of this face gives 0.8 J/m²."]}, "run_times": {"this_property": ["The learned potential PET-OMat, first guess at the structure, which DFT may not use (32 atoms): 9 s on 4 vCPUs (Intel Xeon).", "The learned potential PET-OMat, screening and relaxations of candidate slabs, 4 runs: from 77 s (at most 96 atoms, 1 face) to 8.8 min (at most 96 atoms, 10 faces) on 16 vCPUs (AMD EPYC), summing to 19 min.", "r²SCAN+U relaxation in a fixed cell, 11 runs (spin-polarised): from 59 s (32 atoms, 30 k-points, 5 steps) to 14 min (160 atoms, 6 k-points, cell with vacuum, 6 steps) on 16 vCPUs (AMD EPYC), summing to 55 min.", "r²SCAN+U single point, 15 runs (spin-polarised): from 17 s (32 atoms, 6 k-points, cell with vacuum) to 8.6 min (160 atoms, 6 k-points, cell with vacuum) on 16 vCPUs, summing to 21 min.", "r²SCAN+U single point with band energies, 5 runs (spin-polarised): from 12 s (32 atoms, 18 k-points, bands at 1 k-point) to 15 min (160 atoms, 6 k-points, bands at 17 k-points, cell with vacuum) on 16 vCPUs (AMD EPYC), summing to 28 min.", "r²SCAN+U single point with band energies (32 atoms, 16 k-points, bands at 1 k-point, spin-polarised): 44 s on 4 vCPUs (AMD EPYC).", "HSE06 single point with band energies (32 atoms, 18 k-points, bands at 1 k-point, spin-polarised): 1.7 min on 16 vCPUs (AMD EPYC).", "HSE06 single point, out of memory (96 atoms, 4 k-points, spin-polarised, cell with vacuum): 54 s on 16 vCPUs (AMD EPYC).", "HSE06 single point, 2 runs (32 atoms, 6 k-points, spin-polarised, cell with vacuum): 31 to 34 min each on 16 vCPUs (AMD EPYC).", "HSE06 single point (64 atoms, 4 k-points, spin-polarised, cell with vacuum): 2.7 h on 32 vCPUs (AMD EPYC).", "Together these used 136 vCPU-hours.", "These runs were for 4 cuts of its faces together."]}}